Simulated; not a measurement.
{"formula": "NaBS2O8", "space_group": "P2/c", "property": "point defect", "of": {"defect": "N on O's site", "site": ["O", "4g", 0.3224, 0.4422, 0.1038]}, "method": {"name": "r²SCAN supercell at one k-point, searched from several starting structures in PBEsol, corrected for its size, and set against HSE06's band edges", "program": "VASP 6.6.1, with our DFT code for the band edges and the permittivity, and pydefect 0.10.1 for the correction", "known_error": "Twenty-four acceptors' levels were 0.26 eV from measured ones on average, and mostly too deep; formation energies were 0.5 eV off for Schottky and Frenkel pairs, nearly all in halides, and a like calculation of neutral oxygen vacancies was 0.8 eV off."}, "notes": ["Only the nearest neighbours are listed, so longer bonds may be left out.", "The remaining notes are on the crystal's structure and ground state.", "The gap in r²SCAN is typically 20 to 30% too narrow, by our tests."], "caution": "Some of these results are doubtful; see the notes after them.", "structure": {"cell": {"a": 5.513, "b": 7.535, "c": 7.77, "beta": 108.78}, "sites": [["Na", "2e", 0, 0.066, 0.25], ["B", "2f", 0.5, 0.5457, 0.25], ["S", "4g", 0.3685, 0.2746, 0.0051], ["O", "4g", 0.1628, 0.1535, 0.9927], ["O", "4g", 0.3224, 0.4422, 0.1038], ["O", "4g", 0.3257, 0.3406, 0.8111], ["O", "4g", 0.3747, 0.2121, 0.4131]], "relaxed_in": "r²SCAN", "starting_structure": "a calculated one from the Materials Project"}, "values": {"stable_charges": null, "transition_levels": null, "formation_energy_with_fermi_level_at_valence_band_top_eV": null, "formation_energy_with_fermi_level_in_mid_gap_eV": null}, "ground_state": {"method": "r²SCAN", "program": "our DFT code", "energy_above_hull_meV_per_atom": 0, "magnetic_order": "none"}, "notes_on_the_results": {"notes": ["Charges from +3 to −1 were calculated, in a supercell of 96 atoms whose images lie 11.0 Å apart. There, at one mean-value k-point, away from Γ, VASP relaxed 19 defect structures with PBEsol, and then, with r²SCAN, the best at each charge that the defect held. A relaxation stops, often at its first step in the second functional, once it is predicted to gain under 4 meV more in the first or 8 meV in the second, and that gain is counted. One that runs out of steps may have up to 50 meV left. The size correction (after Kumagai and Oba) uses a static permittivity of 3.4 to 5.9 by axis. Of three sites it is on the one that is lowest at a charge of −1, by 0.01 and 1.04 eV in PBEsol. Its other charges were started only there, and on another site its levels may differ. Of the four sites that O has, only three were calculated.", "The band edges are HSE06's, by our DFT code, 8.2 eV apart. Aligned by the mean electrostatic potential, HSE06's valence-band top lies 0.87 eV below r²SCAN's, and its conduction-band bottom 0.36 eV above r²SCAN's, whose gap is 7.01 eV with the supercell's settings. Unless it is said below, a deep level stays put while those edges move, so its depth changes by that edge's shift.", "The defect's levels aren't settled, since at a charge of +1 a run didn't finish or didn't settle.", "The study goes on without counting those runs of the defect, so none of the numbers below is settled. As the Fermi level rises through the gap, the defect's charge goes from +3 to +2, then +1, then 0, then −1. (+3/+2) lies 0.03 eV above the valence-band top and 8.21 eV below the conduction-band bottom. (+2/+1) lies 0.38 eV above the valence-band top and 7.86 eV below the conduction-band bottom. (+1/0) lies 1.55 eV above the valence-band top and 6.70 eV below the conduction-band bottom. (0/−1) lies 3.15 eV above the valence-band top and 5.10 eV below the conduction-band bottom. A missing state could only deepen the acceptor level.", "At a charge of −1, it has 1 B at 1.43 Å and 1 S at 1.50 Å, where O had 1 B at 1.46 Å and 1 S at 1.54 Å. At a charge of 0, with one unpaired electron and 69% of the atoms' spin on one N, it has 1 B at 1.51 Å and 1 S at 1.60 Å, where O had 1 B at 1.46 Å and 1 S at 1.54 Å. At a charge of +1, it has 1 O at 1.46 Å, 1 B at 1.55 Å and 1 S at 1.69 Å, where O had 1 B at 1.46 Å and 1 S at 1.54 Å, and lies 0.7 Å off the site, and one O atom has moved 0.8 Å towards the defect's site. At a charge of +2, with one unpaired electron and 92% of the atoms' spin on one O and one N, it has 1 O at 1.28 Å, 1 B at 1.48 Å and 1 S at 1.69 Å, where O had 1 B at 1.46 Å and 1 S at 1.54 Å, and lies 0.3 Å off the site, and one O atom has moved 1.8 Å towards the defect's site. At a charge of +3, it has 1 O at 1.19 Å and 1 B at 1.58 Å, where O had 1 B at 1.46 Å and 1 S at 1.54 Å (of which 1 S is now 1.90 Å away), and lies 0.3 Å off the site, and one O atom has moved 1.7 Å towards the defect's site.", "Formation energy, not settled: 2.67 eV with the Fermi level in mid-gap (1.68 eV at the valence-band top and −1.46 eV at the conduction-band bottom), under the conditions of growth that favour the defect most, with chemical potentials, counted from the elements at 0 K, of −1.03 eV for N and −1.73 eV for O, in equilibrium with N₂ gas at 1000 K and 1 bar, elemental S, solid Na₂S₂O₇ from the Materials Project and solid B₂O₃ from the Materials Project. Where the energy is below zero, the defect would form until it had moved the Fermi level.", "At a charge of 0 the defect can capture an electron from the conduction-band bottom, which frees 5.10 eV. Its luminescence isn't settled, since its levels aren't, so these numbers are only for information. The atoms then move, by 2.1 amu^½ Å in mass-weighted distance, and give 1.52 eV to phonons, so the emission peaks at 3.58 eV. Of that relaxation, 0.42 eV is the correction for the cell's size, mostly for the ions' polarisation beyond it. The motion and its forces are only those within the cell. By the forces that set off that motion, the phonons' mean energy is 111 meV, and so the Huang–Rhys factor is 14. That makes the band 0.97 eV wide at half its height in the cold, and 0.98 eV at 300 K. The two states' parabolas cross 2.1 eV up, which is the classical barrier to capture without light. Any error in HSE06's gap passes into these energies.", "At a charge of +1 at least one starting structure didn't settle, or rearranged the whole cell, and is left out. That near the valence-band top, and at so high a charge, (+3/+2) may not lie in the gap at all, given the error of the correction for the cell's size."]}, "run_times": {"this_property": ["Our DFT code, r²SCAN single point (24 atoms, 36 k-points): 21 s on 4 vCPUs (Intel Xeon).", "Our DFT code, HSE06 single point (24 atoms, 20 k-points): 26 s on 16 vCPUs (AMD EPYC).", "Our DFT code, r²SCAN single point with band energies (24 atoms, 72 k-points, bands at 4 k-points): 4 s on 16 vCPUs (AMD EPYC).", "Our DFT code, r²SCAN DFPT Γ-point phonons, permittivity and Born charges with their ground state (24 atoms, 36 k-points, further k-points of its own for the field's response): 44 s on 16 vCPUs (AMD EPYC).", "pydefect, finite-size charge corrections, 21 runs: 2 to 4 s each on 4 vCPUs (Intel Xeon), summing to 52 s.", "Its runs, timed or not, include those on the perfect crystal, and any on an element, but not those behind its hull of competing phases."]}}